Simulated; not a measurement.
{"formula": "NaGd(SO4)2·H2O", "space_group": "P3_221", "property": "dielectric response", "method": {"name": "r²SCAN finite displacements for the vibrations and the Born charges, by forces and Berry phases, and HSE06 perturbation theory for the electronic permittivity, at 0 K, in its magnetic order", "program": "dft", "known_error": "In our tests of this method on magnetic insulators in which HSE06 gave a value, most of them with a U, the electronic permittivity was typically 5% from the measured one (12 crystals, whose mean errors reached 10%), and the static one typically 7% (15, many measured at room temperature, whose mean errors reached 21%), but no tested crystal was molecular or hydrogen-bonded."}, "notes": ["Perturbation theory here doesn't take r²SCAN with spin, so the electronic permittivity is HSE06's, on the same structure.", "Harmonic stretches of bonds to H lie several per cent above the real ones.", "The indices and the reflectance, at normal incidence, hold well below the gap and above the vibrations, and the polarisability is by Clausius and Mossotti's relation. A single permittivity is a mean over directions, and the single index and the reflectance follow from the mean electronic permittivity. The principal indices are listed lowest first, and the birefringence is their spread.", "Tensors have x along a and y in the plane of a and b, and a Born tensor is that of the atom at its site's listed position, with a row for each direction of the field. An element's sites are numbered in the structure's order.", "The listed frequencies are harmonic, at Γ and transverse, with each degenerate set given once, and a negative one is imaginary. Stability away from Γ wasn't calculated.", "The remaining notes are on the crystal's structure and ground state.", "The gap in r²SCAN is typically 20 to 30% too narrow, by our tests.", "r²SCAN can choose the wrong magnetic order, or give one to a crystal that really has none."], "caution": "The crystal's structure or ground state is in some doubt; see the notes after the results.", "values": {"static_permittivity": null, "electronic_permittivity": 2.5, "ionic_permittivity": null, "refractive_index": 1.58, "principal_refractive_indices": [1.566, 1.566, 1.616], "birefringence": 0.05, "reflectance_below_the_gap": 0.051, "electronic_polarisability_Å3_per_formula_unit": 13.9, "static_permittivity_tensor": null, "electronic_permittivity_tensor": [[2.45, 0, 0], [0, 2.45, 0], [0, 0, 2.61]], "born_charges_e": [{"site": "Na", "mean": 1.18, "tensor": [[1.01, 0, 0], [0, 1.31, -0.01], [0, 0.04, 1.23]]}, {"site": "Gd", "mean": 3.99, "tensor": [[3.52, 0, 0], [0, 4.13, -0.01], [0, 0.19, 4.31]]}, {"site": "H", "mean": 0.49, "tensor": [[0.69, 0.04, -0.13], [0.1, 0.35, -0.04], [-0.13, -0.01, 0.42]]}, {"site": "S", "mean": 3.58, "tensor": [[4.05, -0.18, 0.1], [0.04, 2.69, -0.19], [-0.12, -0.07, 4.0]]}, {"site": "O1", "mean": -0.96, "tensor": [[-1.22, 0, 0], [0, -0.92, 0.06], [0, 0.04, -0.73]]}, {"site": "O2", "mean": -1.61, "tensor": [[-1.01, -0.6, -0.28], [-0.53, -2.23, -0.78], [-0.25, -0.77, -1.59]]}, {"site": "O3", "mean": -1.49, "tensor": [[-1.52, 0.12, 0.37], [0.1, -0.99, -0.06], [0.37, -0.04, -1.95]]}, {"site": "O4", "mean": -1.43, "tensor": [[-1.02, -0.14, -0.07], [-0.15, -1.38, -0.31], [-0.04, -0.32, -1.9]]}, {"site": "O5", "mean": -1.65, "tensor": [[-2.57, -0.01, 0.73], [-0.08, -0.98, 0], [0.81, -0.02, -1.39]]}], "infrared_active_frequencies_cm-1": [-151, -111, 52, 55, 74, 80, 102, 104, 115, 122, 129, 141, 141, 142, 153, 153, 163, 167, 177, 180, 188, 191, 194, 200, 213, 222, 225, 229, 231, 231, 312, 333, 338, 396, 405, 419, 436, 439, 456, 482, 492, 501, 584, 597, 606, 609, 611, 615, 647, 657, 669, 1003, 1005, 1005, 1094, 1099, 1099, 1125, 1128, 1135, 1158, 1161, 1222, 1599, 3725, 3795, 3797], "permittivity_that_each_adds": null, "other_optical_frequencies_cm-1": [67, 106, 131, 153, 162, 184, 202, 207, 313, 418, 442, 479, 584, 596, 666, 1010, 1094, 1112, 1138, 1605, 3723], "highest_polar_longitudinal_frequency_cm-1": 3801}, "structure": {"cell": {"a": 6.894, "c": 12.746}, "sites": [["Na", "3a", 0.4731, 0, "2/3"], ["Gd", "3b", 0.4364, 0, "1/6"], ["H", "6c", 0.0464, 0.9511, 0.459], ["S", "6c", 0.0135, 0.4563, 0.5915], ["O", "3b", 0.0852, 0, "1/6"], ["O", "6c", 0.1253, 0.6203, 0.1506], ["O", "6c", 0.1274, 0.3865, 0.0073], ["O", "6c", 0.1332, 0.6467, 0.6646], ["O", "6c", 0.1703, 0.4125, 0.5309]], "relaxed_in": "r²SCAN", "starting_structure": "a measured one from the Crystallography Open Database"}, "ground_state": {"method": "r²SCAN", "program": "dft", "energy_above_hull_meV_per_atom": 0, "magnetic_order": "ferromagnetic", "kind_of_order_is_decided_in_this_method": false}, "notes_on_the_results": {"notes": ["The static permittivity is too unsure to count as a result. A vibration at Γ is imaginary, at 151i cm⁻¹, so in r²SCAN the crystal would distort, unless zero-point motion or heat holds it. The ions' response holds only at a minimum. Moving the atoms along the vibration at 151i cm⁻¹ would lower the space group to P3_2. From the electrons and the real vibrations alone, the static permittivity would be 6.73 in the plane of a and b and 9.31 along c, with a mean of 7.59. That leaves out a polar vibration that came out imaginary or at zero, so a real crystal's value may be far higher for a field along that vibration's dipole.", "The lowest optical vibration's kinetic energy is 49% H and 48% O, and the highest one's 93% H.", "By site, the lowest vibration's kinetic energy is 49% H and 26% O1.", "For comparison, the crystal was relaxed again and calculated wholly in PBEsol. Its volume there is 0.3% smaller. Its gap on the k-mesh is then 3.26 eV. That gives a mean electronic permittivity of 2.78 and no firm static one, with the lowest vibration at 186i cm⁻¹. That relaxation, and any run in PBEsol with phonons or Berry phases, count in this record's times, but not in its values.", "The remaining notes are on the crystal's structure and ground state.", "The magnetic order is undecided, since the lowest states are too close to rank with confidence."]}, "run_times": {"this_property": ["r²SCAN finite-difference Γ-point phonons with their ground state (45 atoms, 36 k-points, spin-polarised): 28 min on 16 vCPUs (AMD EPYC).", "r²SCAN single point with Berry-phase polarisation, 46 runs (45 atoms, 32 k-points, spin-polarised): 18 to 65 s each on 16 vCPUs, summing to 30 min.", "HSE06 single point (45 atoms, 9 k-points, spin-polarised): 68 s on 16 vCPUs (AMD EPYC).", "HSE06 DFPT permittivity and Born charges with their ground state (45 atoms, 9 k-points, further k-points of its own for the field's response, spin-polarised): 5.2 min on 32 vCPUs (AMD EPYC).", "PBEsol single point (45 atoms, 36 k-points, spin-polarised): 44 s on 4 vCPUs (AMD EPYC).", "PBEsol single point (45 atoms, 108 k-points, spin-polarised): 25 s on 16 vCPUs (AMD EPYC).", "PBEsol relaxation (45 atoms, 36 k-points, spin-polarised, 6 steps): 23 s on 16 vCPUs (AMD EPYC).", "PBEsol single point with band energies, 2 runs (45 atoms, 108 k-points, spin-polarised): 49 s (bands at 24 k-points) and 61 s (bands at 30 k-points) on 16 vCPUs (AMD EPYC).", "PBEsol DFPT Γ-point phonons, permittivity and Born charges with their ground state (45 atoms, 36 k-points, further k-points of its own for the field's response, spin-polarised): 6.1 min on 16 vCPUs (AMD EPYC).", "Together these used 21 vCPU-hours."]}}